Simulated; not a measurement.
{"formula": "C8H16Cl2CuHg2N8", "space_group": "P-1", "property": "magnetic ground state among collinear orders", "method": {"name": "r²SCAN+rVV10", "program": "dft", "known_error": "On insulators without a U in our tests, it told rightly whether a magnet has a net moment or is an antiferromagnet in 124 of 135, missed measured ordered moments by 0.4 μB on average, and gave an order to 9 of 22 that really have none. Its competing phases and elements may have used any of our builds. Put on one zero, their energies agreed within 0.13 meV per atom in nine of ten, but about one magnetic run in fifty ended in another state."}, "notes": ["The moments are spins alone, and a site's is that within a sphere whose radius is about 0.4 of its atom's shortest bond.", "A label such as N1 counts that element's sites, in the structure's order.", "The values with spin–orbit coupling rest on a further run, with no atom moved and the spins started along c. All the others leave it out.", "Without a U, the gap in r²SCAN+rVV10 of a compound with moments on an open d shell can be several times too narrow."], "caution": "Some of these results are doubtful; see the notes after them.", "structure": {"cell": {"a": 6.135, "b": 7.853, "c": 9.955, "alpha": 71.36, "beta": 86.17, "gamma": 71.36}, "sites": [["Cu", "1a", 0, 0, 0], ["Hg", "2i", 0.3252, 0.2868, 0.5362], ["C", "2i", 0.0828, 0.8414, 0.7781], ["C", "2i", 0.1764, 0.6754, 0.9097], ["C", "2i", 0.3136, 0.2213, 0.7519], ["C", "2i", 0.3451, 0.2918, 0.3294], ["N", "2i", 0.1067, 0.0192, 0.1773], ["N", "2i", 0.2445, 0.749, 0.0142], ["N", "2i", 0.2963, 0.1852, 0.8737], ["N", "2i", 0.3505, 0.3023, 0.2105], ["H", "2i", 0.0274, 0.7977, 0.6963], ["H", "2i", 0.0394, 0.6166, 0.9549], ["H", "2i", 0.1578, 0.8945, 0.2589], ["H", "2i", 0.2144, 0.9077, 0.7343], ["H", "2i", 0.2439, 0.0687, 0.153], ["H", "2i", 0.2645, 0.6523, 0.1128], ["H", "2i", 0.3188, 0.5645, 0.8869], ["H", "2i", 0.3995, 0.7712, -0.0101], ["Cl", "2i", 0.191, 0.6756, 0.4713]], "relaxed_in": "r²SCAN+rVV10", "starting_structure": "a measured one from the Crystallography Open Database"}, "values": {"magnetic_order": "ferromagnetic", "kind_of_order_is_decided_in_this_method": false, "net_moment_μB_per_formula_unit": 1.0, "magnetisation_T": 0.027, "site_moments_μB": {"Cu": 0.62, "N1": 0.03, "N2": 0.04}, "with_spin_orbit": {"sizes_of_spin_moments_μB": {"Cu": 0.62}, "net_spin_moment_μB_per_formula_unit": 1.0}, "without_it_on_the_same_k_points": {"sizes_of_spin_moments_μB": {"Cu": 0.62}, "net_spin_moment_μB_per_formula_unit": 1.0}, "list_of_orders": [{"order": "spins opposed in all of the Cu–Cu pairs at 6.14 Å, none at 7.85 Å and none at 9.95 Å", "energy_meV_per_magnetic_atom": -0.2}, {"order": "spins opposed in all of the Cu–Cu pairs at 6.14 Å, none at 7.85 Å and all at 9.95 Å", "energy_meV_per_magnetic_atom": -0.2}, {"order": "spins opposed in none of the Cu–Cu pairs at 6.14 Å, all at 7.85 Å and none at 9.95 Å", "energy_meV_per_magnetic_atom": -0.2}, {"order": "spins opposed in none of the Cu–Cu pairs at 6.14 Å, all at 7.85 Å and all at 9.95 Å", "energy_meV_per_magnetic_atom": -0.2}, {"order": "parallel spins", "energy_meV_per_magnetic_atom": 0}]}, "ground_state": {"method": "r²SCAN+rVV10", "program": "dft", "energy_above_hull_meV_per_atom": 236}, "notes_on_the_results": {"notes": ["By their coarse meshes of k-points, the list's energies can be several meV off.", "The lowest orders that were compared lie within 1 meV per magnetic atom of each other, so in this method the crystal would order only below about 10 K, if at all, unless other pairs of spins couple more strongly.", "Its volume ends 6% smaller than in the measured structure from which it began. The calculation leaves out thermal and zero-point expansion.", "The magnetic order is undecided, since the lowest states are too close to rank with confidence. One of them has opposed spins and no net moment, and the values are for another.", "No state is clearly lower than this one, of those found from nine collinear starts. The list's distances and energies, per Cu, are from rougher runs with fewer k-points, on the structure relaxed from parallel spins. With the full k-points, and relaxed only where that promised a gain, the best other state lies 0.2 meV per Cu lower. That is so slight that parallel spins are shown by convention. The gap depends on the order: in r²SCAN+rVV10 and on the same k-points, another state, with opposed spins and no net moment, has a gap that is 0.06 eV wider. The list leaves out further states, from 0.0 up."]}}